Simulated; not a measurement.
{"material": "amorphous SiO₂/largely crystalline HfO₂ with an oxide layer of 75% Gd and 25% V", "family": "dipole layers between amorphous silica and largely crystalline hafnia", "design": {"dopant": "V", "codopant": "Gd", "share": 75}, "added_cations_1e14_per_cm2": {"Gd": 5.44, "V": 1.81}, "method": "Learned potentials made this structure. NEP89 quenched the two films, and PET-MAD relaxed them, and then, with every mass set to 25 u, melted the middle of the stack at 5000 K, held it at 3200 K for 4.5 ps, cooled it to 1400 K in 9 ps and then to 100 K, and relaxed it. r²SCAN in VASP at 420 eV (PAW, Γ point, dipole correction) then relaxed it for up to 12 steps, towards 0.12 eV/Å. Atoms tagged 0 stayed where the potentials put them, and those tagged 2 moved as one body. A threshold shift is the vacuum step of a blank, which is the same stack with a layer of HfO₂, less this stack's. The learned potential is poor for open 4f shells, so it melted Y in place of Gd, and only the DFT relaxation tells the two apart. There Gd is trivalent, with its 4f electrons held in the core, so their levels are left out of the gap. Our DFT code has no PAW file of Eu, Gd or Yb with 4f in the core, so VASP calculated these cells. The undoped ones are our DFT code's.", "check_against_measurements": "This method missed its check: for six elements, differences between mean shifts were 0.32 V off, where 0.25 was allowed and predicting no change gives 0.44. That supports a large change's direction, and not its size. The other quantities are unchecked. Measured with Gd alone, in other stacks: about −0.35 V from a cap of unknown dose, though +0.11 V without the gate's silicon overlayer (Caraveo-Frescas et al., Applied Physics Letters, 2012). No measured shift was compared for V.", "limits": "There is no silicon channel, gate metal or fixed charge, and the layer was put at the interface by hand. The potentials have no explicit long-range electrostatics. PET-MAD's energies favour large dipoles more than r²SCAN's do, so it probably exaggerates differences between layers. The slab's free faces can set its gap. The melt's height is fixed by an assumed volume for each oxide, which the added thickness mostly repeats.", "note": "This is one small glass. Its step scatters from glass to glass by 0.6 to 1.2 V, depending on the layer, so only the mean of many is a prediction. A state's shares are of its weight inside VASP's PAW spheres, and another division would give other shares.", "zero_of_the_shifts": "The blank only adds HfO₂ to HfO₂, which should shift nothing, yet its vacuum step lies 0.26 ± 0.05 V from that of the stack with no layer, for an unknown cause. So the zero of these shifts is unsure by about that much, and those from the blank were mostly more negative than the measured ones.", "threshold_shift_of_all_cells_V": {"mean": -0.349, "standard_error": 0.066, "cells": 128, "mean_from_the_stack_with_no_layer": -0.084}, "r2SCAN": {"vacuum_step_hafnia_less_silica_eV": -1.336, "slab_gap_eV": 2.742, "highest_filled_state_shares": {"O": 0.88, "Si": 0.0, "Hf": 0.02, "Gd": 0.1, "V": 0.01}, "lowest_empty_state_shares": {"O": 0.18, "Si": 0.0, "Hf": 0.03, "Gd": 0.01, "V": 0.78}, "threshold_shift_V": -0.36, "largest_force_left_eV_per_angstrom": 0.786, "dopants": {"Gd": {"effective_coordination_number": 4.9, "oxygen_bond_angstrom": 2.266, "share_of_its_oxygens_on_Si": 0.5, "share_of_its_oxygens_on_Hf": 0.46}, "V": {"effective_coordination_number": 3.95, "oxygen_bond_angstrom": 1.731, "share_of_its_oxygens_on_Si": 0.25, "share_of_its_oxygens_on_Hf": 0.38}}, "Si_O_Si_bridges": 40, "oxygens_on_one_Si": 16, "O_O_bonds": 0}, "structure_from_the_learned_potentials": {"cell_angstrom": [10.5, 10.5, 30.0], "elements": "O O O O O Si Si O O O O O O O Si O O Si O O O Si Si Si Si O O Si O O O Si O Si O O O O O O O Si O O O Si O Si O O Si Si O O Si O Si O O Si Si O O O Si O Si O O Si O Si O O O O Hf Hf O Hf Hf O O O O O O O O Hf O O Hf Hf O Hf O Hf Hf O O O Hf O Hf Hf O Hf O Hf O O O O Hf O Hf Hf O Hf O Hf O Hf O O O O O O O O O O O O O O O Hf Hf Hf O O O O Gd V O O O O O O Gd V O Gd O O Gd O Gd Gd O O", "tags": "0001000011000001111000010111010011111001001001101011111011010011100111102112122122111112222121222111112112221121221212221112111222121122212121121111111111111111111111", "positions_angstrom": [[8.595, 2.858, 5.463], [7.49, 2.323, 7.774], [4.572, 2.184, 8.058], [4.567, 4.036, 12.478], [8.938, 7.068, 8.715], [7.246, 3.088, 6.364], [4.482, 1.883, 6.469], [7.182, 4.684, 6.647], [8.279, 2.617, 11.947], [4.584, 0.225, 9.832], [0.291, 10.341, 8.128], [3.583, 8.041, 6.011], [9.866, 8.601, 6.422], [5.073, 6.066, 6.576], [10.054, 2.414, 6.066], [10.267, 4.474, 11.979], [2.276, 5.399, 12.343], [4.577, 1.837, 9.644], [1.962, 0.07, 10.27], [5.875, 2.416, 5.784], [7.478, 7.368, 6.613], [3.532, 6.531, 6.615], [8.811, 2.454, 8.696], [4.57, 7.757, 17.099], [6.568, 6.095, 7.15], [9.029, 3.64, 9.759], [3.59, 8.598, 10.896], [1.953, 1.523, 11.049], [2.935, 6.519, 8.136], [3.558, 5.0, 10.094], [10.207, 0.818, 5.728], [3.209, 9.513, 6.599], [3.146, 2.363, 10.244], [10.12, 0.893, 14.801], [3.051, 7.907, 13.504], [0.444, 2.193, 10.982], [8.905, 1.115, 9.558], [2.65, 5.409, 5.802], [6.499, 6.269, 8.771], [5.929, 2.311, 10.475], [4.184, 0.282, 6.224], [2.167, 3.931, 6.343], [1.076, 5.711, 10.006], [8.343, 9.506, 8.24], [10.048, 2.59, 7.676], [7.687, 6.778, 9.768], [5.996, 1.606, 13.096], [9.527, 10.202, 9.138], [7.886, 5.93, 11.102], [0.786, 3.398, 5.639], [3.802, 5.157, 11.685], [4.128, 8.062, 12.352], [9.567, 9.438, 10.562], [5.537, 8.672, 12.943], [0.797, 5.685, 11.627], [2.064, 4.099, 7.977], [3.289, 9.746, 9.778], [5.158, 9.64, 20.876], [1.741, 9.798, 6.004], [9.645, 3.193, 11.21], [8.673, 8.107, 7.446], [3.147, 9.31, 8.201], [0.237, 7.017, 12.33], [4.718, 6.521, 11.991], [8.091, 9.337, 11.241], [3.262, 2.797, 5.938], [2.335, 5.307, 9.048], [7.191, 8.233, 10.459], [7.298, 0.216, 11.508], [6.868, 1.804, 11.723], [8.262, 8.783, 12.758], [0.245, 10.005, 6.538], [3.955, 2.702, 24.47], [5.216, 2.762, 20.885], [8.388, 7.157, 14.602], [1.513, 2.701, 24.531], [9.216, 0.888, 20.377], [2.662, 4.45, 24.105], [9.163, 7.95, 22.516], [8.201, 0.877, 16.791], [0.074, 6.2, 23.006], [9.203, 9.705, 24.466], [4.653, 6.236, 20.821], [2.141, 7.662, 19.433], [8.332, 0.126, 18.631], [0.634, 7.425, 15.343], [1.843, 9.706, 17.097], [9.203, 2.704, 24.469], [6.761, 2.702, 24.523], [2.662, 0.95, 24.104], [6.442, 0.953, 22.705], [4.819, 4.045, 18.628], [7.908, 4.452, 24.098], [3.908, 4.372, 20.302], [1.513, 9.698, 24.529], [0.076, 2.702, 23.0], [9.165, 0.958, 22.513], [1.166, 2.917, 19.179], [4.091, 1.011, 20.27], [7.619, 7.884, 18.954], [1.704, 2.724, 17.176], [0.389, 0.977, 19.108], [2.662, 7.949, 24.106], [7.893, 9.702, 20.876], [10.108, 8.106, 13.879], [5.324, 6.202, 22.996], [6.438, 4.453, 22.706], [7.909, 7.951, 24.098], [0.787, 4.938, 16.059], [6.492, 3.063, 18.938], [3.915, 0.953, 22.519], [7.295, 9.671, 16.145], [6.762, 6.203, 24.522], [3.955, 9.705, 24.476], [9.128, 8.015, 20.312], [3.914, 7.956, 22.519], [1.182, 9.554, 19.034], [7.912, 0.953, 24.096], [1.19, 0.951, 22.715], [0.078, 9.7, 23.0], [9.942, 6.224, 20.804], [9.056, 4.37, 20.334], [2.185, 4.794, 19.386], [5.324, 2.702, 22.997], [10.253, 8.048, 18.557], [3.446, 1.08, 15.42], [10.432, 2.746, 20.882], [1.188, 4.453, 22.719], [1.515, 6.2, 24.537], [3.958, 6.202, 24.473], [10.44, 9.559, 20.795], [6.763, 9.703, 24.524], [2.716, 9.938, 20.304], [2.741, 2.515, 20.35], [9.16, 4.458, 22.514], [3.911, 4.456, 22.516], [9.203, 6.201, 24.478], [7.443, 4.807, 19.382], [1.19, 7.946, 22.717], [6.602, 9.622, 19.388], [5.324, 9.703, 23.0], [3.792, 8.047, 20.404], [8.025, 2.474, 20.239], [6.44, 7.953, 22.707], [2.819, 3.944, 14.875], [7.284, 2.538, 17.192], [3.912, 2.354, 13.664], [3.288, 0.054, 16.752], [4.885, 8.266, 18.664], [4.429, 9.25, 16.378], [0.043, 10.072, 13.981], [3.219, 6.866, 16.862], [2.454, 1.411, 12.546], [0.447, 2.315, 14.6], [7.866, 7.617, 16.74], [1.391, 3.411, 15.684], [10.124, 0.702, 16.42], [2.403, 6.35, 14.855], [8.477, 1.066, 14.59], [5.833, 0.97, 19.124], [6.995, 6.854, 12.804], [5.874, 7.068, 16.458], [6.818, 10.197, 13.989], [1.133, 6.211, 18.148], [10.255, 4.351, 18.721], [3.533, 0.864, 18.204]]}, "structure_after_r2SCAN": {"cell_angstrom": [10.5, 10.5, 30.0], "elements": "O O O O O Si Si O O O O O O O Si O O Si O O O Si Si Si Si O O Si O O O Si O Si O O O O O O O Si O O O Si O Si O O Si Si O O Si O Si O O Si Si O O O Si O Si O O Si O Si O O O O Hf Hf O Hf Hf O O O O O O O O Hf O O Hf Hf O Hf O Hf Hf O O O Hf O Hf Hf O Hf O Hf O O O O Hf O Hf Hf O Hf O Hf O Hf O O O O O O O O O O O O O O O Hf Hf Hf O O O O Gd V O O O O O O Gd V O Gd O O Gd O Gd Gd O O", "tags": "0001000011000001111000010111010011111001001001101011111011010011100111102112122122111112222121222111112112221121221212221112111222121122212121121111111111111111111111", "positions_angstrom": [[8.595, 2.858, 5.463], [7.49, 2.323, 7.774], [4.572, 2.184, 8.058], [4.552, 3.996, 12.484], [8.938, 7.068, 8.715], [7.246, 3.088, 6.364], [4.482, 1.883, 6.469], [7.182, 4.684, 6.647], [8.292, 2.533, 11.962], [4.577, 0.221, 9.826], [0.291, 10.341, 8.128], [3.583, 8.041, 6.011], [9.866, 8.601, 6.422], [5.073, 6.066, 6.576], [10.054, 2.414, 6.066], [10.225, 4.452, 12.006], [2.223, 5.306, 12.319], [4.584, 1.837, 9.65], [1.949, 0.08, 10.264], [5.875, 2.416, 5.784], [7.478, 7.368, 6.613], [3.532, 6.531, 6.615], [8.811, 2.454, 8.696], [5.065, 7.083, 16.692], [6.568, 6.095, 7.15], [9.033, 3.618, 9.781], [3.528, 8.581, 10.868], [1.968, 1.516, 11.069], [2.935, 6.519, 8.136], [3.535, 4.96, 10.089], [10.207, 0.818, 5.728], [3.209, 9.513, 6.599], [3.156, 2.355, 10.265], [10.146, 0.676, 14.489], [2.886, 7.9, 13.451], [0.466, 2.195, 11.031], [8.926, 1.119, 9.56], [2.65, 5.409, 5.802], [6.499, 6.269, 8.771], [5.924, 2.311, 10.498], [4.184, 0.282, 6.224], [2.167, 3.931, 6.343], [1.038, 5.639, 9.955], [8.343, 9.506, 8.24], [10.048, 2.59, 7.676], [7.683, 6.774, 9.757], [6.028, 1.576, 13.134], [9.527, 10.202, 9.138], [7.89, 5.894, 11.057], [0.786, 3.398, 5.639], [3.752, 5.088, 11.685], [4.011, 8.017, 12.331], [9.492, 9.428, 10.572], [5.416, 8.608, 12.922], [0.778, 5.598, 11.562], [2.064, 4.099, 7.977], [3.273, 9.75, 9.774], [5.413, 8.56, 20.609], [1.741, 9.798, 6.004], [9.634, 3.154, 11.235], [8.673, 8.107, 7.446], [3.147, 9.31, 8.201], [0.309, 7.018, 12.119], [4.575, 6.484, 11.97], [7.995, 9.314, 11.23], [3.262, 2.797, 5.938], [2.335, 5.307, 9.048], [7.136, 8.21, 10.416], [7.194, 0.179, 11.441], [6.856, 1.759, 11.741], [8.102, 8.742, 12.748], [0.245, 10.005, 6.538], [4.176, 1.591, 24.181], [5.426, 1.685, 20.618], [8.508, 6.676, 14.115], [1.734, 1.59, 24.241], [9.473, -0.197, 20.104], [2.884, 3.34, 23.816], [9.384, 6.839, 22.227], [8.571, 0.124, 16.646], [0.295, 5.089, 22.717], [9.425, 8.595, 24.177], [4.85, 5.145, 20.536], [2.412, 6.61, 19.123], [8.573, -0.884, 18.378], [0.262, 7.382, 15.145], [2.234, 8.855, 16.733], [9.424, 1.594, 24.18], [6.983, 1.592, 24.234], [2.883, -0.16, 23.815], [6.664, -0.158, 22.416], [4.902, 2.953, 18.38], [8.13, 3.341, 23.808], [4.066, 3.282, 20.091], [1.734, 8.588, 24.24], [0.297, 1.591, 22.711], [9.386, -0.152, 22.223], [1.412, 1.771, 18.914], [4.294, -0.059, 20.011], [7.895, 6.914, 18.649], [1.782, 2.31, 16.849], [0.635, -0.129, 18.776], [2.883, 6.838, 23.817], [8.132, 8.652, 20.607], [9.984, 8.06, 13.52], [5.545, 5.092, 22.707], [6.66, 3.342, 22.417], [8.13, 6.841, 23.809], [0.601, 4.708, 16.12], [6.596, 2.026, 18.74], [4.136, -0.158, 22.229], [7.81, 8.976, 15.827], [6.984, 5.092, 24.233], [4.177, 8.594, 24.187], [9.324, 7.017, 20.036], [4.135, 6.846, 22.23], [1.458, 8.47, 18.665], [8.133, -0.158, 23.807], [1.412, -0.159, 22.425], [0.299, 8.589, 22.71], [10.14, 5.138, 20.313], [9.172, 3.175, 20.116], [2.267, 3.662, 19.384], [5.546, 1.591, 22.708], [10.467, 7.094, 18.292], [3.992, 0.451, 15.182], [10.651, 1.584, 20.616], [1.41, 3.342, 22.43], [1.736, 5.089, 24.248], [4.179, 5.092, 24.184], [10.714, 8.498, 20.504], [6.984, 8.592, 24.235], [2.993, 8.865, 19.898], [2.923, 1.411, 20.189], [9.381, 3.348, 22.224], [4.132, 3.346, 22.227], [9.425, 5.091, 24.188], [7.525, 3.719, 19.316], [1.412, 6.836, 22.428], [6.838, 8.596, 19.096], [5.545, 8.593, 22.711], [4.091, 6.969, 20.06], [8.204, 1.334, 19.968], [6.661, 6.843, 22.418], [2.61, 3.836, 14.751], [7.396, 1.612, 16.999], [3.963, 2.289, 13.744], [3.634, -0.64, 16.472], [5.205, 7.337, 18.357], [4.98, 8.724, 16.21], [0.054, 9.989, 13.49], [3.694, 6.334, 16.299], [2.508, 1.375, 12.563], [0.32, 2.185, 14.386], [8.578, 6.94, 16.304], [1.234, 3.207, 15.534], [10.437, 0.281, 16.064], [2.17, 6.31, 14.752], [8.497, 0.754, 14.496], [5.97, -0.103, 18.811], [6.874, 6.653, 12.776], [6.417, 6.508, 16.058], [6.611, 10.061, 14.095], [1.026, 5.028, 18.37], [10.336, 3.06, 18.508], [3.58, 0.236, 17.952]]}, "run_times": ["melt and quench of 2 cells with the learned potential PET-MAD, 64 runs (166 atoms): 2,123 to 7,068 s each on 4 vCPUs (AMD EPYC, Intel Xeon).", "r²SCAN relaxation in VASP, 128 runs (166 atoms): 1,186 to 7,533 s each on 16 vCPUs (AMD EPYC, Intel Xeon).", "HSE06 single point in VASP, 4 runs (166 atoms): 1,596 to 2,105 s each on 16 vCPUs (AMD EPYC)."]}